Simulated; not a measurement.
{"formula": "C11H16NO5P", "space_group": "P2_1", "property": "Bader charges", "method": {"name": "r²SCAN+rVV10, with Bader's analysis of the density", "program": "our DFT code", "known_error": "In our tests on over 100 crystals, our DFT code's and VASP's mean charges of an element differed by 0.01 e in the median, and by about 0.3 e at most, in perchlorates, where our DFT code's match a calculation with all the electrons."}, "notes": ["Sites are numbered by element in the order of the structure's list, and are given only where an element's atoms differ by 0.05 e or more.", "A Bader charge is not an oxidation state: in a salt it's usually smaller, and in an alloy it also counts how the atoms share the space.", "Our own script averages the atoms' charges, and gives any maximum of the density on a bond between two like atoms of a non-metal or metalloid to those atoms.", "The remaining notes are on the crystal's structure and ground state.", "The gap in r²SCAN+rVV10 is typically 20 to 30% too narrow, by our tests."], "caution": "The crystal's structure or ground state is in some doubt; see the notes after the results.", "values": {"mean_charges_e": {"C": 0.11, "H": 0.21, "P": 3.63, "O": -1.4, "N": -1.16}, "charges_of_unlike_sites_e": {"C1": -0.04, "C2": -0.04, "C3": -0.04, "C4": -0.01, "C5": 1.72, "C6": 0.02, "C7": -0.63, "C8": -0.05, "C9": -0.05, "C10": 0.32, "C11": 0.0, "H1": 0.03, "H2": 0.03, "H3": 0.04, "H4": 0.67, "H5": 0.07, "H6": 0.5, "H7": 0.06, "H8": 0.51, "H9": 0.02, "H10": 0.04, "H11": 0.54, "H12": 0.65, "H13": 0.04, "H14": 0.03, "H15": 0.03, "H16": 0.09, "O1": -1.25, "O2": -1.52, "O3": -1.27, "O4": -1.44, "O5": -1.54}, "mean_basin_volumes_Å3": {"C": 9.6, "H": 5.2, "P": 3.5, "O": 17.8, "N": 12.5}}, "structure": {"cell": {"a": 6.045, "b": 6.536, "c": 15.873, "beta": 96.89}, "sites": [["C", "2a", -0.0236, 0, 0.1508], ["C", "2a", 0.0605, 0.3145, 0.8911], ["C", "2a", 0.098, 0.7368, 0.0606], ["C", "2a", 0.1711, 0.1118, 0.1456], ["C", "2a", 0.1922, 0.4757, 0.6197], ["C", "2a", 0.2057, 0.3129, 0.1911], ["C", "2a", 0.2941, 0.2889, 0.2861], ["C", "2a", 0.2936, 0.8455, 0.0556], ["C", "2a", 0.3297, 0.0314, 0.0979], ["C", "2a", 0.3715, 0.6376, 0.6161], ["C", "2a", 0.4621, 0.7194, 0.704], ["H", "2a", 0.0478, 0.3963, 0.1856], ["H", "2a", 0.1476, 0.5602, 0.8117], ["H", "2a", 0.2132, 0.2304, 0.8862], ["H", "2a", 0.1399, 0.1959, 0.6653], ["H", "2a", 0.069, 0.5927, 0.0274], ["H", "2a", 0.1465, 0.8715, 0.5804], ["H", "2a", 0.196, 0.1702, 0.3135], ["H", "2a", 0.2366, 0.7395, 0.4987], ["H", "2a", 0.3219, 0.4089, 0.1609], ["H", "2a", 0.352, 0.8405, 0.7224], ["H", "2a", 0.4078, 0.9097, 0.5547], ["H", "2a", 0.4599, 0.7512, 0.3021], ["H", "2a", 0.4526, 0.594, 0.7489], ["H", "2a", 0.419, 0.7862, 0.0186], ["H", "2a", 0.4825, 0.1158, 0.0932], ["H", "2a", 0.5071, 0.5652, 0.5871], ["P", "2a", 0.2342, 0.5222, 0.3412], ["O", "2a", 0.0048, 0.4931, 0.5825], ["O", "2a", 0.0187, 0.0277, 0.6632], ["O", "2a", 0.2641, 0.3188, 0.6667], ["O", "2a", 0.3057, 0.7065, 0.2852], ["O", "2a", 0.3577, 0.5323, 0.4294], ["N", "2a", 0.2802, 0.8014, 0.5578]], "relaxed_in": "r²SCAN+rVV10", "starting_structure": "a measured one from the Crystallography Open Database"}, "ground_state": {"method": "r²SCAN+rVV10", "program": "our DFT code", "energy_above_hull_meV_per_atom": 134, "magnetic_order": "none"}, "notes_on_the_results": {"notes": ["The basins leave out 5% of the cell, where the density is under 0.001 electrons per bohr³.", "The remaining notes are on the crystal's structure and ground state.", "The crystal's relaxation moved far from the starting structure."]}, "run_times": {"this_property": ["Our DFT code, r²SCAN+rVV10 single point with Bader charges (68 atoms, 60 k-points): 47 s on 16 vCPUs (AMD EPYC)."]}}